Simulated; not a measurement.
{"formula": "Ta3Mo(PO4)6", "space_group": "R3", "property": "magnetic ground state among collinear orders", "method": {"name": "r²SCAN+U (U = 2.7 eV on Mo)", "program": "dft", "known_error": "On oxides and halides with a U in our tests, it told rightly whether a magnet has a net moment or is an antiferromagnet in 158 of 184, missed measured ordered moments by 0.3 μB on average, and gave an order to 10 of 11 that really have none. Its competing phases and elements may have used any of our builds. Put on one zero, their energies agreed within 0.13 meV per atom in nine of ten, but about one magnetic run in fifty ended in another state."}, "notes": ["The moments are spins alone, and a site's is that within a sphere whose radius is about 0.4 of its atom's shortest bond. That holds only a third to three quarters of a 4d or 5d ion's spin.", "The values with spin–orbit coupling rest on a further run, with no atom moved and the spins started along c. All the others leave it out.", "The gap in r²SCAN+U may be too narrow, but a U on Mo or W can also open a gap in a crystal that is really a metal."], "caution": "Some of these results are doubtful; see the notes after them.", "structure": {"cell": {"a": 8.672, "c": 22.375}, "sites": [["Ta", "3a", 0, 0, 0], ["Ta", "3a", 0, 0, 0.215], ["Ta", "3a", 0, 0, 0.4984], ["Mo", "3a", 0, 0, 0.7141], ["P", "9b", -0.0019, 0.2821, 0.6079], ["P", "9b", 0.0044, 0.7206, 0.1066], ["O", "9b", 0.0513, 0.8473, 0.0526], ["O", "9b", 0.0593, 0.8379, 0.7677], ["O", "9b", 0.0214, 0.195, 0.5511], ["O", "9b", -0.0043, 0.1867, 0.2621], ["O", "9b", 0.1491, 0.6601, 0.8298], ["O", "9b", 0.1727, 0.4445, 0.3273], ["O", "9b", 0.1604, 0.684, 0.1145], ["O", "9b", 0.1764, 0.4571, 0.6186]], "relaxed_in": "r²SCAN+U (U = 2.7 eV on Mo)", "starting_structure": "a guess, made by putting other elements into a known structure and scaling its cell"}, "values": {"magnetic_order": "ferromagnetic", "kind_of_order_is_decided_in_this_method": false, "net_moment_μB_per_formula_unit": 3.0, "magnetisation_T": 0.072, "site_moments_μB": {"Mo": 1.77}, "with_spin_orbit": {"sizes_of_spin_moments_μB": {"Mo": 1.76}, "net_spin_moment_μB_per_formula_unit": 3.0}, "without_it_on_the_same_k_points": {"sizes_of_spin_moments_μB": {"Mo": 1.77}, "net_spin_moment_μB_per_formula_unit": 3.0}}, "ground_state": {"method": "r²SCAN+U", "program": "dft", "energy_above_hull_meV_per_atom": 0}, "notes_on_the_results": {"notes": ["The magnetic order is undecided, since the lowest states are too close to rank with confidence. One of them has opposed spins and no net moment, and the values are for another. The spins lie 8.7 Å or more apart and hardly couple, so they would be paramagnetic at all but the lowest temperatures.", "This is the lowest state found from five collinear starts. With the full k-points, and relaxed only where that promised a gain, the best other state, in which the share of Mo–Mo pairs that are opposed is none at 8.67 Å and all at 8.98 Å, lies within 0.1 meV per Mo of it."]}}